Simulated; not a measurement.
{"formula": "CrRh3Ga2", "space_group": "Cmmm", "property": "altermagnetism and spin splitting", "method": {"name": "r²SCAN", "program": "dft", "known_error": "Its classing of a given order agreed with a second analysis for all 137 antiferromagnets in our tests, so it is as sure as the calculated order and structure."}, "notes": ["In the calculated order, spins are opposed in all of the Cr–Cr pairs at 2.95 Å and in none at 4.25 Å. The real crystal's pattern can be another.", "The remaining notes are on the crystal's structure and ground state.", "r²SCAN puts the magnetic metals Cr, Fe and Co too low in energy beside many of their compounds, so one that has been made can seem unstable, most of all where that element is among its competing phases.", "r²SCAN can give a metal moments that are too large, or that the real one lacks, and can choose the wrong order."], "structure": {"cell": {"a": 4.248, "b": 12.724, "c": 6.057}, "sites": [["Cr", "4i", 0, 0.1697, 0], ["Rh", "4k", 0, 0, 0.2544], ["Rh", "8n", 0, 0.3362, 0.2589], ["Ga", "2b", 0.5, 0, 0], ["Ga", "2c", 0.5, 0, 0.5], ["Ga", "4j", 0, 0.168, 0.5]], "relaxed_in": "r²SCAN", "starting_structure": "a calculated one from the Alexandria database"}, "values": {"is_altermagnet": false, "largest_spin_moment_within_a_sphere_μB": 3.1}, "ground_state": {"method": "r²SCAN", "program": "dft", "energy_above_hull_meV_per_atom": 27, "magnetic_order": "antiferromagnetic"}, "notes_on_the_results": {"notes": ["It isn't an altermagnet, since an inversion takes one spin's atoms to the other's, which makes the two spins' bands the same at every k-point. None of the orders that were searched is one.", "The remaining notes are on the crystal's structure and ground state.", "The crystal lies 27 meV per atom above another structure of this formula, one built by analogy with a form of TmRh₃Ga₂, in space group P-3m1."]}}